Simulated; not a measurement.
{"formula": "CrMnNi2", "space_group": "I-4m2", "property": "plasma frequency and Fermi velocity", "method": {"name": "r²SCAN", "program": "The DFT code and BoltzTraP2 26.3.1", "known_error": "In our tests on 28 metals, its plasma frequencies missed the measured ones by 13% in the median and were mostly too high, most of all in the magnets Fe and FeSn, at 1.7 and 2.6 times the measured."}, "notes": ["BoltzTraP2 interpolated the bands from 380 irreducible k-points. The sums over the Fermi surface are at 300 K, without spin–orbit coupling. The plasma frequency is Drude's, unscreened. All electrons are taken to have one mean free path λ, which isn't calculated. Correlations that make electrons heavier are left out.", "These are the figures of the magnetic order that is given, and can change much with that order.", "The remaining notes are on the crystal's structure and ground state.", "r²SCAN puts the magnetic metals Cr, Fe and Co too low in energy beside many of their compounds, so one that has been made can seem unstable, most of all where that element is among its competing phases.", "r²SCAN can give a metal moments that are too large, or that the real one lacks, and can choose the wrong order."], "structure": {"cell": {"a": 3.621, "c": 7.265}, "sites": [["Cr", "2a", 0, 0, 0], ["Mn", "2c", 0, 0.5, 0.25], ["Ni", "2b", 0, 0, 0.5], ["Ni", "2d", 0, 0.5, 0.75]], "relaxed_in": "r²SCAN", "starting_structure": "a calculated one from the Alexandria database"}, "values": {"plasma_frequency_eV": 3.69, "rms_fermi_velocity_1e5_m_per_s": 2.47, "resistivity_times_mean_free_path_1e-16_ohm_m2": 12.0, "lowest_plasma_frequency_eV": 3.34, "highest_plasma_frequency_eV": 4.31, "resistivity_times_mean_free_path_along_best_axis_1e-16_ohm_m2": 10.6, "resistivity_times_mean_free_path_along_worst_axis_1e-16_ohm_m2": 13.0, "spin_polarisation_of_current_percent": 37}, "ground_state": {"method": "r²SCAN", "program": "dft", "energy_above_hull_meV_per_atom": 105, "magnetic_order": "ferrimagnetic"}, "notes_on_the_results": {"notes": ["The plasma frequency is 3.34 eV in the ab plane and 4.31 along c, with a root mean square of 3.69.", "The resistivity times λ is 13.0 × 10⁻¹⁶ Ω m² in the ab plane and 10.6 along c, with a harmonic mean of 12.0.", "The mean plasma frequency is 3.06 eV for the majority spin and 2.07 eV for the minority spin, which add in squares. In these sums the two spins have 0.14 and 0.87 states per eV and atom, with root-mean-square velocities of 5.47 and 1.49 × 10⁵ m/s. With one relaxation time, the current's spin polarisation is 37%, in favour of the majority spin."]}, "run_times": {"this_property": ["r²SCAN single point with band energies, 3 runs (4 atoms, 4,500 k-points, spin-polarised): from 10 s (bands at 320 k-points) to 34 s (bands at 380 k-points) on 16 vCPUs, summing to 73 s.", "BoltzTraP2, band interpolation and Boltzmann transport, 2 runs (4 atoms, 9 bands): 11 s (153 irreducible k-points) and 11 s (380 irreducible k-points) on 4 vCPUs (AMD EPYC).", "Together these used 21 vCPU-minutes."]}}